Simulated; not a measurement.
{"material": "AgTaO₃/K₀.₅Na₀.₅NbO₃ on SrTiO₃(001)", "family": "junctions of perovskite oxides", "design": {"substrate": "SrTiO3", "face": "001", "first": "AgTaO3", "second": "K0.5Na0.5NbO3"}, "junction": "AgTaO₃/K₀.₅Na₀.₅NbO₃ on SrTiO₃(001)", "structure": "perovskite", "substrate": "SrTiO₃", "face": "(001)", "method": {"program": "dft", "version": "0.2.0 for most permittivities and relaxations of superlattices", "settings": "PAW at 520 eV. Each layer is relaxed in r²SCAN as a strained bulk crystal. Its band edges are those of a dielectric-dependent hybrid, which is PBE0 with its share of exact exchange set once to the inverse of the layer's electronic permittivity in r²SCAN. r²SCAN adds the shifts from a finer k-mesh and from spin–orbit coupling. The potentials at the atoms of an r²SCAN superlattice line up the two layers, whose middles are held while the interfaces relax, and the barriers are the mean of its two interfaces'."}, "check_against_measurements": {"summary": "The barrier for holes was compared with five measured junctions (Schafranek et al., 2011; Treske et al., 2015; Baniecki et al., 2017; Kim et al., 2019; Hoffmann et al., 2026), which are too few for a verdict. Two of the five are photoemission values that their authors think 0.3 and 0.4 eV too small, and two more junctions were left out since laboratories disagree. Its mean error was 0.58 eV in a value, more than the measured values' mean size of 0.34 eV, and 0.43 eV in a change between two junctions, which beats predicting no change (0.73 eV) only through one of the five. Two barriers calculated as 1.1 eV were measured as 0.16 and 0.30 eV, and one calculated as −0.54 eV as 0.15 eV. HSE06, which hadn't been chosen beforehand, did better on the same five, with 0.37 eV in a value and 0.16 eV in a change. The barrier for electrons did worse than predicting no change, with a mean error of 1.2 eV on six junctions, whose values were derived from valence offsets and gaps, or from tunnelling fits that their authors call underestimates (Kim et al., 2017 and 2019; Cho et al., 2021). Alloys and the gaps are unchecked.", "properties": {"barrier for holes": {"bar": "missed, with too few cases, an error in a change of 0.43 eV, against a bar of 0.35 and 0.73 for predicting no change, and an error in a value of 0.58 eV, against a bar of 0.17", "least_change_taken_as_resolved": "0.75 eV"}}, "failed": {"barrier for electrons": "an error in a change of 0.83 eV, against a bar of 0.13 and 0.27 for predicting no change"}}, "warnings": "An alloy is one small ordered cell, the interfaces are undoped, and the atoms don't vibrate. Whether a layer could be grown, or would relax its strain, separate or take another structure, is untested. Each bulk layer keeps a centre of inversion, so a ferroelectric is calculated unpolarised. The superlattice's free planes can polarise. In five junctions with a titanate, barring their moves in the plane changed the r²SCAN line-up by up to 0.05 eV. Relaxed in the DFT code's r²SCAN, eleven alloys' lattice constants lay from 0.1% below to 0.8% above the interpolated ones, so an alloy's strains can be out by that much. Two B cations in equal amounts are in rock-salt order, whose gap may be far from a random alloy's. The layers share an AO plane at one interface and a BO₂ plane at the other, and the barriers are the mean of the two. Those planes leave no charge even where the cations' valences differ, so any electron gas is left out.", "definitions": "The barrier for electrons is the second layer's conduction edge less the first's, and that for holes is the first's valence edge less the second's. Of the four methods, the last is the result, and the only one that the check against measurements speaks of. The substrate only sets the lattice in the plane. Strain is positive under tension, against a lattice that in an alloy is interpolated linearly between calculated ones.", "barriers_from_the_first_layer_into_the_second_eV": {"r²SCAN": {"electrons": -0.68, "holes": 0.476}, "HSE06": {"electrons": -0.772, "holes": 0.356}, "dielectric-dependent hybrid": {"electrons": -0.73, "holes": 0.456}, "that hybrid with spin–orbit coupling": {"electrons": -0.739, "holes": 0.564}}, "calculated_alignment": "staggered (type II)", "layers": [{"material": "AgTaO₃", "is_an_ordered_model_of_an_alloy": false, "strains_along_the_cell_vectors_in_the_plane_percent": [-0.54, -0.54], "principal_strains_in_the_plane_percent": [-0.54, -0.54], "strain_along_the_growth_percent": 0.44, "mean_bonds_A": {"Ta–O": 1.987}, "mean_B_O_B_angles_degrees": {"in the plane": 159.7, "across the plane": 163.9}, "electronic_permittivity_r2scan": 5.94, "share_of_exact_exchange": 0.168, "orbitals_of_the_edges_r2scan": {"valence": {"O 2p": 0.431, "Ag 4d": 0.563}, "conduction": {"Ta 5d": 1.0}}, "gap_eV": {"r²SCAN": 2.304, "HSE06": 3.408, "dielectric-dependent hybrid": 3.41, "that hybrid with spin–orbit coupling": 3.285}, "structure_before_relaxing_A": {"symbols": ["O", "O", "O", "O", "O", "O", "O", "O", "O", "O", "O", "O", "Ta", "Ta", "Ta", "Ta", "Ag", "Ag", "Ag", "Ag"], "cell": [[5.524, 0.0, 0.0], [0.0, 5.524, 0.0], [0.0, 0.0, 7.879565]], "positions": [[1.2429, 1.5191, -0.197003], [4.0049, 1.2429, 0.197003], [1.5191, 4.2811, -0.197003], [4.2811, 4.0049, 0.197003], [0.276181, 0.0, 1.969891], [2.485819, 2.762, 1.969891], [1.5191, 1.2429, 4.136785], [4.2811, 1.5191, 3.74278], [1.2429, 4.0049, 4.136785], [4.0049, 4.2811, 3.74278], [-0.276181, 0.0, 5.909673], [3.038181, 2.762, 5.909673], [0.0, 0.0, 0.0], [2.762, 2.762, 0.0], [0.0, 0.0, 3.939782], [2.762, 2.762, 3.939782], [2.762, 0.0, 1.969891], [0.0, 2.762, 1.969891], [2.762, 0.0, 5.909673], [0.0, 2.762, 5.909673]]}, "structure_after_relaxing_A": {"symbols": ["O", "O", "O", "O", "O", "O", "O", "O", "O", "O", "O", "O", "Ta", "Ta", "Ta", "Ta", "Ag", "Ag", "Ag", "Ag"], "cell": [[5.524, 0.0, 0.0], [0.0, 5.524, 0.0], [0.0, 0.136939, 7.888269]], "positions": [[1.178247, 1.719462, 7.688302], [3.940247, 1.179477, 0.199967], [1.583753, 4.481462, 7.688302], [4.345753, 3.941477, 0.199967], [0.27963, 0.034235, 1.972067], [2.48237, 2.796235, 1.972067], [1.583753, 1.247947, 4.144102], [4.345753, 1.650993, 3.744168], [1.178247, 4.009947, 4.144102], [3.940247, 4.412993, 3.744168], [5.24437, 0.102704, 5.916202], [3.04163, 2.864704, 5.916202], [0.0, 0.0, 0.0], [2.762, 2.762, 0.0], [0.0, 0.06847, 3.944135], [2.762, 2.83047, 3.944135], [2.748372, 0.034235, 1.972067], [0.013628, 2.796235, 1.972067], [2.775628, 0.102704, 5.916202], [-0.013628, 2.864704, 5.916202]]}}, {"material": "K₀.₅Na₀.₅NbO₃", "is_an_ordered_model_of_an_alloy": true, "strains_along_the_cell_vectors_in_the_plane_percent": [-0.86, -0.86], "principal_strains_in_the_plane_percent": [-0.86, -0.86], "strain_along_the_growth_percent": 1.18, "mean_bonds_A": {"Nb–O": 1.977}, "mean_B_O_B_angles_degrees": {"in the plane": 167.0, "across the plane": 170.6}, "electronic_permittivity_r2scan": 5.58, "share_of_exact_exchange": 0.179, "orbitals_of_the_edges_r2scan": {"valence": {"O 2p": 0.998}, "conduction": {"O 2p": 0.012, "Nb 4d": 0.988}}, "gap_eV": {"r²SCAN": 2.1, "HSE06": 2.992, "dielectric-dependent hybrid": 3.136, "that hybrid with spin–orbit coupling": 3.11}, "structure_before_relaxing_A": {"symbols": ["O", "O", "O", "O", "O", "O", "O", "O", "O", "O", "O", "O", "Nb", "Nb", "Nb", "Nb", "K", "Na", "K", "Na"], "cell": [[5.524, 0.0, 0.0], [0.0, 5.524, 0.0], [0.0, 0.0, 7.921012]], "positions": [[1.2429, 1.5191, -0.198025], [4.0049, 1.2429, 0.198025], [1.5191, 4.2811, -0.198025], [4.2811, 4.0049, 0.198025], [0.2762, 0.0, 1.980253], [2.4858, 2.762, 1.980253], [1.2429, 1.5191, 4.158531], [4.0049, 1.2429, 3.762481], [1.5191, 4.2811, 4.158531], [4.2811, 4.0049, 3.762481], [-0.2762, 0.0, 5.940759], [3.0382, 2.762, 5.940759], [0.0, 0.0, 0.0], [2.762, 2.762, 0.0], [0.0, 0.0, 3.960506], [2.762, 2.762, 3.960506], [2.762, 0.0, 1.980253], [0.0, 2.762, 1.980253], [2.762, 0.0, 5.940759], [0.0, 2.762, 5.940759]]}, "structure_after_relaxing_A": {"symbols": ["O", "O", "O", "O", "O", "O", "O", "O", "O", "O", "O", "O", "Nb", "Nb", "Nb", "Nb", "K", "Na", "K", "Na"], "cell": [[5.524, 0.0, 0.0], [0.0, 5.524, 0.0], [0.0, 0.0, 7.97265]], "positions": [[1.229805, 1.532204, 7.80668], [4.019545, 1.257554, 0.00034], [1.504455, 4.266446, 7.972309], [4.294195, 3.991796, 0.165969], [0.086531, 0.139496, 1.993162], [2.622087, 2.675899, 1.993162], [1.229805, 1.532204, 4.152294], [4.019545, 1.257554, 3.985984], [1.504455, 4.266446, 3.986665], [4.294195, 3.991796, 3.820356], [5.437469, -0.139496, 5.979487], [2.901913, 2.848101, 5.979487], [-0.0, 0.0, 0.0], [2.762, 2.762, 0.0], [-0.0, 0.0, 3.986325], [2.762, 2.762, 3.986325], [2.787848, -0.02588, 1.993162], [0.032232, 2.729643, 1.993162], [2.736152, 0.02588, 5.979487], [-0.032232, 2.794357, 5.979487]]}}], "superlattice": {"thicknesses_A": {"AgTaO₃": 21.7, "K₀.₅Na₀.₅NbO₃": 25.9}, "atoms_held": [1, 3, 6, 8, 11, 14, 17, 20, 23, 26, 29, 31, 34, 36, 39, 42, 45, 48, 51, 53, 56, 59, 63, 66, 70, 73, 76, 79, 82, 85, 89, 92, 95, 98, 102, 105, 108, 111, 115, 118], "structure_before_relaxing_A": {"symbols": ["O", "O", "O", "O", "O", "O", "O", "O", "O", "O", "O", "O", "O", "O", "O", "O", "O", "O", "O", "O", "O", "O", "O", "O", "O", "O", "O", "O", "O", "O", "O", "O", "O", "Ta", "Ta", "Ta", "Ta", "Ta", "Ta", "Ta", "Ta", "Ta", "Ta", "Ta", "Ag", "Ag", "Ag", "Ag", "Ag", "Ag", "Ag", "Ag", "Ag", "Ag", "Ag", "O", "O", "O", "O", "O", "O", "O", "O", "O", "O", "O", "O", "O", "O", "O", "O", "O", "O", "O", "O", "O", "O", "O", "O", "O", "O", "O", "O", "O", "O", "O", "O", "O", "O", "O", "O", "O", "O", "O", "Nb", "Nb", "Nb", "Nb", "Nb", "Nb", "Nb", "Nb", "Nb", "Nb", "Nb", "Nb", "Nb", "K", "K", "K", "Na", "Na", "Na", "K", "K", "K", "K", "Na", "Na", "Na"], "cell": [[5.524, 0.0, 0.0], [0.0, 5.524, 0.0], [0.0, 0.376582, 47.603852]], "positions": [[1.178247, 1.959105, 47.403885], [1.178247, 1.719462, 7.688302], [1.178247, 1.856401, 15.576571], [3.940247, 1.316416, 8.088236], [3.940247, 1.453355, 15.976505], [1.583753, 4.721105, 47.403885], [1.583753, 4.481462, 7.688302], [1.583753, 4.618401, 15.576571], [4.345753, 4.078416, 8.088236], [4.345753, 4.215355, 15.976505], [0.27963, 0.034235, 1.972067], [0.27963, 0.171174, 9.860336], [0.27963, 0.308113, 17.748605], [2.48237, 2.796235, 1.972067], [2.48237, 2.933174, 9.860336], [2.48237, 3.070113, 17.748605], [1.583753, 1.247947, 4.144102], [1.583753, 1.384886, 12.032371], [1.583753, 1.521825, 19.92064], [4.345753, 1.650993, 3.744168], [4.345753, 1.787932, 11.632437], [4.345753, 1.924871, 19.520706], [1.178247, 4.009947, 4.144102], [1.178247, 4.146886, 12.032371], [1.178247, 4.283825, 19.92064], [3.940247, 4.412993, 3.744168], [3.940247, 4.549932, 11.632437], [3.940247, 4.686871, 19.520706], [5.24437, 0.102704, 5.916202], [5.24437, 0.239643, 13.804471], [3.04163, 2.864704, 5.916202], [3.04163, 3.001643, 13.804471], [3.04163, 3.138582, 21.69274], [0.0, -0.0, -0.0], [0.0, 0.136939, 7.888269], [0.0, 0.273878, 15.776538], [2.762, 2.898939, 7.888269], [2.762, 3.035878, 15.776538], [0.0, 0.06847, 3.944135], [0.0, 0.205409, 11.832404], [0.0, 0.342348, 19.720673], [2.762, 2.83047, 3.944135], [2.762, 2.967409, 11.832404], [2.762, 3.104348, 19.720673], [2.748372, 0.034235, 1.972067], [2.748372, 0.171174, 9.860336], [2.748372, 0.308113, 17.748605], [0.013628, 2.796235, 1.972067], [0.013628, 2.933174, 9.860336], [0.013628, 3.070113, 17.748605], [2.775628, 0.102704, 5.916202], [2.775628, 0.239643, 13.804471], [5.510372, 2.864704, 5.916202], [5.510372, 3.001643, 13.804471], [5.510372, 3.138582, 21.69274], [1.229805, 1.908786, 23.519933], [1.229805, 1.908786, 31.492583], [1.229805, 1.908786, 39.465233], [4.019545, 1.634136, 23.686243], [4.019545, 1.634136, 31.658893], [4.019545, 1.634136, 39.631543], [4.019545, 1.257554, 0.00034], [1.504455, 4.643028, 23.685562], [1.504455, 4.643028, 31.658212], [1.504455, 4.643028, 39.630862], [4.294195, 4.368378, 23.851872], [4.294195, 4.368378, 31.824522], [4.294195, 4.368378, 39.797172], [4.294195, 3.991796, 0.165969], [0.086531, 0.516078, 25.679065], [0.086531, 0.516078, 33.651715], [0.086531, 0.516078, 41.624365], [2.622087, 3.052481, 25.679065], [2.622087, 3.052481, 33.651715], [2.622087, 3.052481, 41.624365], [1.229805, 1.908786, 27.838197], [1.229805, 1.908786, 35.810847], [1.229805, 1.908786, 43.783497], [4.019545, 1.634136, 27.671887], [4.019545, 1.634136, 35.644537], [4.019545, 1.634136, 43.617187], [1.504455, 4.643028, 27.672568], [1.504455, 4.643028, 35.645218], [1.504455, 4.643028, 43.617868], [4.294195, 4.368378, 27.506259], [4.294195, 4.368378, 35.478909], [4.294195, 4.368378, 43.451559], [5.437469, 0.237086, 21.69274], [5.437469, 0.237086, 29.66539], [5.437469, 5.761086, 37.63804], [5.437469, 5.761086, 45.61069], [2.901913, 3.224683, 29.66539], [2.901913, 3.224683, 37.63804], [2.901913, 3.224683, 45.61069], [0.0, 0.376582, 23.685903], [0.0, 0.376582, 31.658553], [0.0, 0.376582, 39.631203], [2.762, 3.138582, 23.685903], [2.762, 3.138582, 31.658553], [2.762, 3.138582, 39.631203], [2.762, 2.762, 0.0], [0.0, 0.376582, 27.672228], [0.0, 0.376582, 35.644878], [0.0, 0.376582, 43.617528], [2.762, 3.138582, 27.672228], [2.762, 3.138582, 35.644878], [2.762, 3.138582, 43.617528], [2.787848, 0.350702, 25.679065], [2.787848, 0.350702, 33.651715], [2.787848, 0.350702, 41.624365], [0.032232, 3.106225, 25.679065], [0.032232, 3.106225, 33.651715], [0.032232, 3.106225, 41.624365], [2.736152, 0.402462, 21.69274], [2.736152, 0.402462, 29.66539], [2.736152, 0.402462, 37.63804], [2.736152, 0.402462, 45.61069], [5.491768, 3.170939, 29.66539], [5.491768, 3.170939, 37.63804], [5.491768, 3.170939, 45.61069]]}, "structure_after_relaxing_A": {"symbols": ["O", "O", "O", "O", "O", "O", "O", "O", "O", "O", "O", "O", "O", "O", "O", "O", "O", "O", "O", "O", "O", "O", "O", "O", "O", "O", "O", "O", "O", "O", "O", "O", "O", "Ta", "Ta", "Ta", "Ta", "Ta", "Ta", "Ta", "Ta", "Ta", "Ta", "Ta", "Ag", "Ag", "Ag", "Ag", "Ag", "Ag", "Ag", "Ag", "Ag", "Ag", "Ag", "O", "O", "O", "O", "O", "O", "O", "O", "O", "O", "O", "O", "O", "O", "O", "O", "O", "O", "O", "O", "O", "O", "O", "O", "O", "O", "O", "O", "O", "O", "O", "O", "O", "O", "O", "O", "O", "O", "O", "Nb", "Nb", "Nb", "Nb", "Nb", "Nb", "Nb", "Nb", "Nb", "Nb", "Nb", "Nb", "Nb", "K", "K", "K", "Na", "Na", "Na", "K", "K", "K", "K", "Na", "Na", "Na"], "cell": [[5.524, 0.0, 0.0], [0.0, 5.524, 0.0], [0.0, 0.376582, 47.603852]], "positions": [[1.173571, 1.955391, 47.331106], [1.178247, 1.719462, 7.688302], [1.169235, 1.867729, 15.592369], [3.940247, 1.316416, 8.088236], [3.932157, 1.444519, 15.971929], [1.546983, 4.678478, 47.515383], [1.583753, 4.481462, 7.688302], [1.59721, 4.631202, 15.578745], [4.345753, 4.078416, 8.088236], [4.364209, 4.200908, 15.958647], [0.252817, 0.069262, 1.965369], [0.27963, 0.171174, 9.860336], [0.247891, 0.305434, 17.744102], [2.51427, 2.719388, 1.974647], [2.48237, 2.933174, 9.860336], [2.520585, 3.108652, 17.739978], [1.59571, 1.234613, 4.15371], [1.583753, 1.384886, 12.032371], [1.532273, 1.573267, 19.816352], [4.3637, 1.664688, 3.772263], [4.345753, 1.787932, 11.632437], [4.307979, 1.903337, 19.613798], [1.16735, 3.99714, 4.105773], [1.178247, 4.146886, 12.032371], [1.182336, 4.301423, 19.911745], [3.931454, 4.421269, 3.72488], [3.940247, 4.549932, 11.632437], [3.933063, 4.697354, 19.555337], [5.245526, 0.081789, 5.914817], [5.24437, 0.239643, 13.804471], [3.034666, 2.872162, 5.915628], [3.04163, 3.001643, 13.804471], [2.947622, 3.147439, 21.704118], [0.004019, 0.100089, -0.009365], [0.0, 0.136939, 7.888269], [0.001406, 0.249854, 15.771868], [2.762, 2.898939, 7.888269], [2.760725, 3.016564, 15.77356], [0.011469, 0.100484, 3.944726], [0.0, 0.205409, 11.832404], [0.002542, 0.314074, 19.715945], [2.76756, 2.85792, 3.938465], [2.762, 2.967409, 11.832404], [2.752953, 3.088887, 19.716522], [2.749055, 0.063654, 1.96219], [2.748372, 0.171174, 9.860336], [2.746705, 0.298273, 17.742789], [0.015771, 2.831306, 1.950262], [0.013628, 2.933174, 9.860336], [0.002866, 3.043397, 17.764816], [2.781303, 0.104202, 5.917395], [2.775628, 0.239643, 13.804471], [5.512082, 2.872243, 5.913176], [5.510372, 3.001643, 13.804471], [5.490693, 3.079693, 21.727602], [1.195619, 1.943764, 23.56305], [1.229805, 1.908786, 31.492583], [1.21331, 1.946238, 39.455652], [4.002134, 1.631793, 23.780901], [4.019545, 1.634136, 31.658893], [4.034287, 1.66771, 39.644305], [3.927131, 1.156968, 0.111855], [1.531479, 4.678407, 23.682318], [1.504455, 4.643028, 31.658212], [1.530679, 4.685914, 39.627419], [4.275936, 4.385931, 23.87963], [4.294195, 4.368378, 31.824522], [4.29282, 4.393316, 39.80177], [4.350991, 3.927449, 0.129527], [0.111635, 0.510897, 25.691057], [0.086531, 0.516078, 33.651715], [0.106488, 0.515725, 41.627029], [2.606327, 3.06467, 25.697163], [2.622087, 3.052481, 33.651715], [2.602634, 3.063171, 41.623255], [1.229676, 1.918341, 27.861733], [1.229805, 1.908786, 35.810847], [1.235199, 1.895688, 43.795296], [4.043958, 1.647178, 27.666689], [4.019545, 1.634136, 35.644537], [3.995537, 1.597735, 43.584154], [1.543118, 4.673401, 27.704516], [1.504455, 4.643028, 35.645218], [1.498029, 4.617769, 43.660901], [4.318016, 4.352726, 27.502893], [4.294195, 4.368378, 35.478909], [4.321508, 4.336702, 43.424744], [5.40644, 0.35017, 21.713785], [5.431922, 0.240633, 29.669242], [5.437469, 5.761086, 37.63804], [5.393981, 5.767092, 45.613376], [2.922354, 3.222887, 29.671649], [2.901913, 3.224683, 37.63804], [2.969477, 3.196017, 45.606781], [0.003442, 0.268807, 23.709595], [0.0, 0.376582, 31.658553], [-0.009598, 0.313184, 39.638058], [2.741245, 3.033531, 23.704435], [2.762, 3.138582, 31.658553], [2.729749, 3.082441, 39.627256], [2.774795, 2.852049, -0.005988], [-0.045552, 0.299947, 27.673544], [0.0, 0.376582, 35.644878], [0.005031, 0.46923, 43.625452], [2.692505, 3.087112, 27.689667], [2.762, 3.138582, 35.644878], [2.800287, 3.220572, 43.61222], [2.780709, 0.309156, 25.70618], [2.787848, 0.350702, 33.651715], [2.78552, 0.353963, 41.624464], [-0.052251, 2.981393, 25.695043], [0.032232, 3.106225, 33.651715], [0.03411, 3.107231, 41.60445], [2.75972, 0.330461, 21.721201], [2.730917, 0.395339, 29.677735], [2.736152, 0.402462, 37.63804], [2.736104, 0.457692, 45.596522], [5.438528, 3.116316, 29.678324], [5.491768, 3.170939, 37.63804], [5.543735, 3.300496, 45.582263]]}}, "run_times": ["r²SCAN relaxation of a strained layer in the DFT code, 4 runs (20 atoms): 31 to 57 s each on 16 vCPUs (AMD EPYC, Intel Xeon).", "r²SCAN bands and permittivity of a strained layer in the DFT code, 2 runs (20 atoms): 121 to 180 s each on 16 vCPUs (Intel Xeon).", "r²SCAN, HSE06, dielectric-dependent hybrid and spin–orbit levels of a strained layer in the DFT code, 2 runs (20 atoms): 78 to 89 s each on 16 vCPUs (AMD EPYC).", "r²SCAN relaxation of the superlattice (120 atoms): 527 s on 16 vCPUs (Intel Xeon)."]}